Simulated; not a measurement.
{"material": "amorphous AlNbO₄ on monolayer WSe₂", "family": "amorphous insulators on monolayer channels", "design": {"channel": "WSe2", "host": "Nb", "guest": "Al", "share": 0.5, "nitrogen": 0}, "what": "one periodic stack of amorphous AlNbO₄ and monolayer WSe₂, with two interfaces", "formula": "Al21Nb21W12H8O88Se24", "method": "A stack is periodic, with one perfect trigonal prismatic sheet of 12 formula units between the two faces of a film of the insulator. The film was melted and quenched alone by the learned potential PET-MAD, with every mass set to 25 u, and four hydrogens on each face, which extra anions balance (two H₂O in an oxide). Restraints kept it within 21 Å, the anions apart, and each hydrogen on an anion near its face. That potential, with D3's dispersion, laid the sheet on the film and set the stack's height. Then r²SCAN+rVV10 relaxed its atoms for up to about eight steps at Γ, and r²SCAN at one other k-point lined up the sheet and the film's middle by the potentials at their atoms. The insulator's edges are medians over 6 cells of the glass alone, which PET-MAD quenched and r²SCAN relaxed. They are from PBE0 with 1/ε∞ of exact exchange, in one snapshot of PET-MAD's zero-point and 300 K vibrations. The sheet is cut from the 2H crystal, as r²SCAN+rVV10 relaxes that. Its edges are the free sheet's in HSE06, each moved as spin–orbit coupling moves r²SCAN's. The code is our DFT code, but for the crystal, the spin–orbit shifts and the glass's ε∞, which are VASP's.", "check_against_measurements": {"summary": "This method failed its check, against 20 barriers for holes by photoemission on MoS₂ and WS₂ of one or more layers. A change of insulator was 1.31 eV off (root mean square), where 0.5 was allowed and predicting no change gives 1.28. The values were 1.0 eV off, and the worst, one each of TiO₂ and ZnO, 2.5 eV. Three changes of channel on silica were 0.95 eV off, against 0.57. Six conduction edges by internal photoemission were from 0.4 eV too low to 1.4 eV too high. These figures are from before hydrogen was tethered to the anions in the melt. The channel's gap, which the barrier for electrons subtracts, is unchecked, as are the density, the permittivity and the bonds.", "properties": {}}, "caveats": ["The barriers rest on the dipoles of the film's faces, which the potential and the assumed amount of hydrogen set, and the standard errors leave that out. The potential feels no long-range field, and nothing keeps a film unpolarised. So a stack's barriers are for the film's middle, between faces whose own can differ by 2 eV. An insulator that is grown on a sheet may meet it quite differently, and its screening of the sheet's gap isn't included.", "A stack has a gap if r²SCAN gives it over 0.3 eV at its one k-point. The others are averaged in, and the mean is unsound if they are the majority.", "By our own rule, a cell is partly crystallised if its cations' strongest Bragg peak is over half a perfect crystal's. Glassy ones have 0.15 to 0.4 of it, and some lie between.", "The hybrid's gaps of these glasses can miss those of real films by about 2 eV either way. Silica's is 9.9 eV against a measured 8.9 (Afanas'ev and Stesmans, 2000).", "The quick quench leaves defects in some films, such as molecules of water, or silicon with under four anions."], "this_stack": {"electron_barrier_ev": 1.11, "hole_barrier_ev": 2.995, "r2scan_gap_at_one_k_point_ev": 2.117}, "mean_of_all_stacks": {"electron_barrier_ev": 0.143, "hole_barrier_ev": 3.961, "percent_with_a_gap": 93.75}, "partly_crystallised": false, "strongest_bragg_peak_of_the_cations": 0.21, "closest_pair_across_without_hydrogen": {"atoms": "Se–O", "angstrom": 3.24}, "hydrogens_on_no_anion": 0, "oxygens_with_two_or_more_hydrogens": 1, "quench_ps": 15.3, "structure_from_learned_potential": {"lattice_angstrom": [[11.424, 0.0, 0.0], [-5.712, 9.894, 0.0], [0.0, 0.0, 27.883]], "sites_fractional": [["W", 0.1673, 0.6501, 0.0577], ["Se", 0.8342, 0.3167, 0.9978], ["Se", 0.8341, 0.3163, 0.1174], ["W", 0.3342, 0.9834, 0.0575], ["Se", 0.0008, 0.65, 0.9982], ["Se", 0.0009, 0.6493, 0.1178], ["W", 0.1666, 0.1493, 0.057], ["Se", 0.8344, 0.8153, 0.0002], ["Se", 0.8339, 0.8168, 0.1178], ["W", 0.3338, 0.4828, 0.0571], ["Se", 0.9994, 0.1491, 0.9976], ["Se", 0.0016, 0.1508, 0.1173], ["W", 0.5008, 0.8172, 0.0577], ["Se", 0.167, 0.4833, 0.9978], ["Se", 0.1674, 0.4828, 0.1169], ["W", 0.5012, 0.3163, 0.057], ["Se", 0.1669, 0.9822, 0.9979], ["Se", 0.1684, 0.9846, 0.1174], ["W", 0.6665, 0.6485, 0.0584], ["Se", 0.3338, 0.3162, 0.9974], ["Se", 0.3339, 0.3152, 0.1158], ["W", 0.8341, 0.9844, 0.0582], ["Se", 0.5017, 0.6505, 0.9982], ["Se", 0.4994, 0.6493, 0.1172], ["W", 0.6674, 0.1502, 0.0576], ["Se", 0.3342, 0.8165, 0.9979], ["Se", 0.334, 0.8171, 0.1173], ["W", 0.8341, 0.4831, 0.0578], ["Se", 0.501, 0.1496, 0.9975], ["Se", 0.5006, 0.1504, 0.1172], ["W", 0.0022, 0.8164, 0.0584], ["Se", 0.6682, 0.484, 0.998], ["Se", 0.6665, 0.4818, 0.1175], ["W", 0.0005, 0.3162, 0.0575], ["Se", 0.6679, 0.9836, 0.9982], ["Se", 0.667, 0.9838, 0.1175], ["O", 0.2794, 0.0789, 0.8234], ["Al", 0.1218, 0.7781, 0.3895], ["Al", 0.9915, 0.9292, 0.6908], ["O", 0.9894, 0.8108, 0.3715], ["O", 0.0715, 0.6149, 0.3658], ["Nb", 0.1836, 0.6074, 0.4852], ["O", 0.3295, 0.2325, 0.7345], ["O", 0.6618, 0.2479, 0.7262], ["O", 0.7262, 0.5286, 0.3593], ["O", 0.9486, 0.9218, 0.6206], ["Nb", 0.5277, 0.1642, 0.5067], ["O", 0.7826, 0.8899, 0.898], ["O", 0.4432, 0.3656, 0.6517], ["O", 0.1997, 0.7505, 0.5355], ["O", 0.4548, 0.4005, 0.8206], ["O", 0.6604, 0.2528, 0.3122], ["O", 0.0926, 0.5394, 0.7254], ["O", 0.1354, 0.7396, 0.6713], ["Nb", 0.3628, 0.595, 0.5877], ["O", 0.5232, 0.329, 0.5385], ["O", 0.6907, 0.8909, 0.6196], ["O", 0.3091, 0.4611, 0.7066], ["Nb", 0.019, 0.4337, 0.3803], ["O", 0.8479, 0.1265, 0.3054], ["Nb", 0.5945, 0.3654, 0.3311], ["O", 0.7975, 0.0075, 0.502], ["Al", 0.8109, 0.7085, 0.3666], ["O", 0.052, 0.3887, 0.3153], ["O", 0.2333, 0.9596, 0.3842], ["Al", 0.4571, 0.3788, 0.4856], ["O", 0.1544, 0.7598, 0.4503], ["Nb", 0.1313, 0.4218, 0.6964], ["Al", 0.2235, 0.8856, 0.4965], ["O", 0.838, 0.1387, 0.5762], ["O", 0.0093, 0.3272, 0.6434], ["O", 0.8987, 0.3401, 0.7942], ["Al", 0.0333, 0.6628, 0.7232], ["O", 0.2072, 0.5303, 0.5404], ["O", 0.8854, 0.9885, 0.808], ["O", 0.8382, 0.923, 0.7098], ["O", 0.5142, 0.7038, 0.3721], ["Nb", 0.7057, 0.9137, 0.7494], ["O", 0.3768, 0.8085, 0.6174], ["O", 0.6842, 0.3892, 0.8129], ["O", 0.3262, 0.6295, 0.4497], ["O", 0.7531, 0.0269, 0.3974], ["Al", 0.0904, 0.9968, 0.3866], ["O", 0.8413, 0.3005, 0.3804], ["O", 0.2792, 0.3576, 0.3131], ["Al", 0.4333, 0.337, 0.5892], ["O", 0.9853, 0.9984, 0.4377], ["O", 0.5376, 0.0993, 0.3896], ["Al", 0.6082, 0.1781, 0.6712], ["O", 0.0397, 0.2665, 0.7356], ["Al", 0.6023, 0.7111, 0.5148], ["O", 0.1338, 0.3461, 0.3937], ["O", 0.0082, 0.2263, 0.4841], ["Al", 0.7806, 0.3685, 0.7622], ["O", 0.4314, 0.1236, 0.6582], ["O", 0.9875, 0.5461, 0.6036], ["O", 0.1441, 0.2448, 0.8125], ["O", 0.4117, 0.4563, 0.4079], ["O", 0.5347, 0.422, 0.28], ["Nb", 0.1344, 0.0125, 0.5912], ["O", 0.5532, 0.8433, 0.7132], ["Nb", 0.1086, 0.1436, 0.4881], ["O", 0.2216, 0.9088, 0.6031], ["O", 0.9373, 0.7564, 0.7051], ["O", 0.0761, 0.9839, 0.7518], ["Nb", 0.0308, 0.2166, 0.3032], ["Nb", 0.2717, 0.3109, 0.379], ["O", 0.7233, 0.2921, 0.6264], ["O", 0.7079, 0.9095, 0.248], ["O", 0.6709, 0.6156, 0.8748], ["Al", 0.3853, 0.1118, 0.4109], ["Al", 0.4739, 0.5196, 0.6825], ["Nb", 0.5903, 0.7783, 0.3149], ["O", 0.1528, 0.9806, 0.5182], ["O", 0.5662, 0.0171, 0.6488], ["O", 0.3138, 0.4004, 0.2174], ["Al", 0.5352, 0.8445, 0.6501], ["O", 0.2154, 0.5651, 0.6342], ["Nb", 0.8021, 0.8228, 0.8378], ["Nb", 0.6773, 0.1158, 0.3542], ["O", 0.0846, 0.1104, 0.3427], ["Nb", 0.8261, 0.957, 0.5773], ["O", 0.7485, 0.771, 0.3206], ["O", 0.6856, 0.1707, 0.4926], ["Nb", 0.7789, 0.922, 0.4413], ["O", 0.4842, 0.7289, 0.5487], ["O", 0.593, 0.7929, 0.4616], ["O", 0.9836, 0.8394, 0.8463], ["O", 0.468, 0.0664, 0.5616], ["O", 0.5315, 0.5566, 0.4832], ["O", 0.5853, 0.9476, 0.3207], ["Nb", 0.9398, 0.205, 0.7966], ["Nb", 0.1214, 0.9133, 0.8003], ["Al", 0.7829, 0.634, 0.7309], ["O", 0.6212, 0.5757, 0.7132], ["O", 0.4823, 0.6512, 0.644], ["Al", 0.3274, 0.1905, 0.6731], ["O", 0.2795, 0.2904, 0.497], ["Al", 0.8472, 0.1882, 0.5134], ["O", 0.49, 0.2639, 0.4524], ["O", 0.765, 0.657, 0.794], ["O", 0.227, 0.1514, 0.4204], ["Nb", 0.891, 0.3466, 0.6005], ["O", 0.6424, 0.7945, 0.8032], ["O", 0.4273, 0.2488, 0.3613], ["Al", 0.4032, 0.4613, 0.2705], ["Al", 0.4782, 0.6299, 0.4313], ["O", 0.3966, 0.4606, 0.5719], ["Al", 0.6301, 0.5127, 0.8222], ["O", 0.0345, 0.0845, 0.5526], ["O", 0.7617, 0.0916, 0.7674], ["O", 0.1535, 0.0576, 0.665], ["O", 0.8593, 0.53, 0.7366], ["O", 0.9234, 0.1978, 0.8656], ["O", 0.2871, 0.1805, 0.5941], ["O", 0.4761, 0.6379, 0.2743], ["O", 0.0685, 0.2052, 0.2387], ["O", 0.1277, 0.7709, 0.7734], ["Nb", 0.1643, 0.6978, 0.6121], ["O", 0.7662, 0.7603, 0.4186], ["Al", 0.4109, 0.9856, 0.6183], ["O", 0.3776, 0.0173, 0.4696], ["O", 0.8994, 0.3563, 0.5349], ["Nb", 0.2994, 0.2457, 0.7976], ["O", 0.0398, 0.4776, 0.4491], ["O", 0.7601, 0.7935, 0.5414], ["H", 0.7726, 0.8861, 0.2359], ["H", 0.7622, 0.9993, 0.2633], ["H", 0.1593, 0.2733, 0.2258], ["H", 0.3296, 0.4587, 0.1905], ["H", 0.7698, 0.8441, 0.9283], ["H", 0.9287, 0.1281, 0.8832], ["H", 0.6079, 0.5998, 0.9001], ["H", 0.6158, 0.3, 0.8226]]}, "structure_after_r2scan": {"lattice_angstrom": [[11.424, 0.0, 0.0], [-5.712, 9.894, 0.0], [0.0, 0.0, 27.883]], "sites_fractional": [["W", 0.1484, 0.5866, 0.0565], ["Se", 0.8151, 0.2535, 0.9966], ["Se", 0.8154, 0.2536, 0.1167], ["W", 0.3151, 0.9202, 0.0566], ["Se", 0.9819, 0.5867, 0.9966], ["Se", 0.9822, 0.5866, 0.1166], ["W", 0.1482, 0.0865, 0.0564], ["Se", 0.8153, 0.7521, 0.9977], ["Se", 0.8153, 0.7534, 0.1165], ["W", 0.3147, 0.4195, 0.0564], ["Se", 0.9815, 0.0867, 0.9966], ["Se", 0.9818, 0.0867, 0.1166], ["W", 0.4818, 0.7541, 0.0566], ["Se", 0.148, 0.4197, 0.9965], ["Se", 0.1479, 0.4198, 0.1163], ["W", 0.4816, 0.2533, 0.0565], ["Se", 0.1485, 0.9199, 0.9966], ["Se", 0.1489, 0.9206, 0.1166], ["W", 0.648, 0.5857, 0.0569], ["Se", 0.3149, 0.2531, 0.9964], ["Se", 0.3147, 0.2527, 0.1163], ["W", 0.8149, 0.9205, 0.0567], ["Se", 0.4821, 0.587, 0.9968], ["Se", 0.4817, 0.5872, 0.1161], ["W", 0.6485, 0.0873, 0.0568], ["Se", 0.3151, 0.7535, 0.9966], ["Se", 0.315, 0.7534, 0.1165], ["W", 0.8152, 0.4202, 0.0567], ["Se", 0.4819, 0.0868, 0.9967], ["Se", 0.4816, 0.0869, 0.1166], ["W", 0.9829, 0.7534, 0.0568], ["Se", 0.6485, 0.4198, 0.9967], ["Se", 0.6481, 0.4193, 0.1167], ["W", 0.9815, 0.2531, 0.0565], ["Se", 0.6479, 0.9209, 0.997], ["Se", 0.6483, 0.9204, 0.1167], ["O", 0.2885, 0.0971, 0.8226], ["Al", 0.1254, 0.7945, 0.3902], ["Al", 0.9958, 0.9456, 0.6929], ["O", 0.9924, 0.8264, 0.3721], ["O", 0.0776, 0.6323, 0.3665], ["Nb", 0.1874, 0.6248, 0.4857], ["O", 0.333, 0.2494, 0.733], ["O", 0.6702, 0.2656, 0.7262], ["O", 0.728, 0.5424, 0.36], ["O", 0.9528, 0.9347, 0.6203], ["Nb", 0.5323, 0.1809, 0.5067], ["O", 0.7922, 0.8983, 0.9001], ["O", 0.4546, 0.3867, 0.6516], ["O", 0.2051, 0.7687, 0.536], ["O", 0.4587, 0.4161, 0.8195], ["O", 0.6644, 0.2674, 0.3123], ["O", 0.0948, 0.5532, 0.724], ["O", 0.1402, 0.758, 0.6716], ["Nb", 0.3685, 0.6142, 0.5885], ["O", 0.526, 0.345, 0.5384], ["O", 0.6953, 0.9077, 0.619], ["O", 0.3138, 0.4772, 0.7052], ["Nb", 0.0241, 0.4506, 0.3805], ["O", 0.8546, 0.1454, 0.3069], ["Nb", 0.5986, 0.3801, 0.3309], ["O", 0.8005, 0.0224, 0.5032], ["Al", 0.8132, 0.7229, 0.367], ["O", 0.059, 0.409, 0.3154], ["O", 0.2375, 0.9758, 0.3842], ["Al", 0.4609, 0.395, 0.4853], ["O", 0.1574, 0.7772, 0.4512], ["Nb", 0.1352, 0.4357, 0.6958], ["Al", 0.2281, 0.9038, 0.4973], ["O", 0.8434, 0.1558, 0.5765], ["O", 0.0186, 0.3422, 0.6417], ["O", 0.9047, 0.3561, 0.7947], ["Al", 0.0381, 0.6789, 0.7236], ["O", 0.2115, 0.5487, 0.541], ["O", 0.8891, 0.0041, 0.8085], ["O", 0.8439, 0.9427, 0.7104], ["O", 0.5187, 0.7204, 0.3724], ["Nb", 0.7107, 0.9306, 0.7506], ["O", 0.3816, 0.8257, 0.6179], ["O", 0.6897, 0.4063, 0.8133], ["O", 0.3302, 0.6475, 0.4499], ["O", 0.7575, 0.0422, 0.3983], ["Al", 0.0942, 0.0127, 0.3868], ["O", 0.8463, 0.316, 0.3805], ["O", 0.2852, 0.3745, 0.3133], ["Al", 0.4392, 0.3562, 0.5893], ["O", 0.99, 0.0136, 0.4384], ["O", 0.5424, 0.1162, 0.3897], ["Al", 0.6135, 0.1956, 0.6714], ["O", 0.0424, 0.2821, 0.7353], ["Al", 0.6051, 0.7269, 0.5155], ["O", 0.1354, 0.3583, 0.393], ["O", 0.0119, 0.24, 0.4844], ["Al", 0.7866, 0.385, 0.7632], ["O", 0.4364, 0.1408, 0.6584], ["O", 0.9938, 0.5624, 0.6042], ["O", 0.1487, 0.2592, 0.8119], ["O", 0.414, 0.4724, 0.4085], ["O", 0.5392, 0.4368, 0.2801], ["Nb", 0.1374, 0.0304, 0.5929], ["O", 0.5587, 0.8618, 0.7138], ["Nb", 0.1133, 0.1584, 0.4883], ["O", 0.2265, 0.9277, 0.6034], ["O", 0.9415, 0.7725, 0.7057], ["O", 0.08, 0.9993, 0.7534], ["Nb", 0.0371, 0.2359, 0.3038], ["Nb", 0.2763, 0.326, 0.379], ["O", 0.7302, 0.3084, 0.6267], ["O", 0.7096, 0.924, 0.248], ["O", 0.6715, 0.6293, 0.875], ["Al", 0.3899, 0.1277, 0.4109], ["Al", 0.4806, 0.5376, 0.6829], ["Nb", 0.5941, 0.7933, 0.3148], ["O", 0.1576, 0.9997, 0.5189], ["O", 0.5718, 0.035, 0.6486], ["O", 0.32, 0.4116, 0.2168], ["Al", 0.5415, 0.8631, 0.6507], ["O", 0.2211, 0.5838, 0.6345], ["Nb", 0.8083, 0.8378, 0.8385], ["Nb", 0.6826, 0.1317, 0.3544], ["O", 0.0918, 0.1285, 0.3431], ["Nb", 0.8308, 0.9737, 0.5769], ["O", 0.7516, 0.786, 0.3211], ["O", 0.6894, 0.186, 0.492], ["Nb", 0.7831, 0.9372, 0.4421], ["O", 0.4887, 0.7485, 0.549], ["O", 0.5972, 0.8099, 0.4622], ["O", 0.9913, 0.8577, 0.846], ["O", 0.4718, 0.0831, 0.5616], ["O", 0.5348, 0.573, 0.4835], ["O", 0.5909, 0.9646, 0.3211], ["Nb", 0.9453, 0.2201, 0.7971], ["Nb", 0.1305, 0.9298, 0.8009], ["Al", 0.7883, 0.6506, 0.7319], ["O", 0.626, 0.595, 0.715], ["O", 0.4893, 0.67, 0.6443], ["Al", 0.332, 0.2094, 0.6714], ["O", 0.2838, 0.306, 0.4975], ["Al", 0.8509, 0.2043, 0.5137], ["O", 0.4941, 0.2796, 0.4525], ["O", 0.7722, 0.6735, 0.7952], ["O", 0.2305, 0.1668, 0.421], ["Nb", 0.8975, 0.3628, 0.6004], ["O", 0.6476, 0.8085, 0.8036], ["O", 0.4312, 0.2654, 0.3617], ["Al", 0.4081, 0.4759, 0.2698], ["Al", 0.4816, 0.6473, 0.4316], ["O", 0.4012, 0.4791, 0.5722], ["Al", 0.634, 0.5286, 0.8224], ["O", 0.0394, 0.1022, 0.5538], ["O", 0.7644, 0.1073, 0.7687], ["O", 0.1556, 0.0737, 0.6658], ["O", 0.8643, 0.5467, 0.7375], ["O", 0.9343, 0.2179, 0.866], ["O", 0.2917, 0.201, 0.5973], ["O", 0.4793, 0.6522, 0.2748], ["O", 0.0745, 0.2251, 0.2396], ["O", 0.1347, 0.7873, 0.773], ["Nb", 0.1686, 0.7152, 0.6127], ["O", 0.7694, 0.7761, 0.4189], ["Al", 0.4156, 0.0029, 0.6187], ["O", 0.3814, 0.0337, 0.4697], ["O", 0.9029, 0.3726, 0.5347], ["Nb", 0.3043, 0.2609, 0.7964], ["O", 0.0457, 0.4928, 0.4493], ["O", 0.7646, 0.8095, 0.5407], ["H", 0.7718, 0.9007, 0.2334], ["H", 0.7655, 0.0143, 0.2621], ["H", 0.1662, 0.2919, 0.2262], ["H", 0.3298, 0.4703, 0.1906], ["H", 0.7765, 0.8428, 0.9282], ["H", 0.9638, 0.1657, 0.8844], ["H", 0.6046, 0.614, 0.8989], ["H", 0.6238, 0.3178, 0.8248]]}, "definitions": "The barrier for holes is the channel's valence edge less the insulator's, and that for electrons is the insulator's conduction edge less the channel's. By our own rule, the glass's valence edge passes over one filled level for every 20 anions, which in oxides usually puts it 0.2 to 0.7 eV under the highest, and with nitrogen can put it further. Its conduction edge passes over up to as many empty levels that are spread over fewer than ten atoms.", "run_times": ["r²SCAN and HSE06 on the channel in our DFT code, 2 runs (3 to 12 atoms): 24 to 45 s each on 16 vCPUs (AMD EPYC, Intel Xeon).", "melt, quench and vibrations of the glass with PET-MAD, 6 runs (108 atoms): 1,263 to 2,820 s each on 4 vCPUs (AMD EPYC, Intel Xeon).", "r²SCAN relaxation of the glass in our DFT code, 6 runs (108 atoms): 169 to 514 s each on 16 vCPUs (AMD EPYC, Intel Xeon).", "levels of the glass in our DFT code, once with HSE06 and twice with dielectric-dependent PBE0, 6 runs (108 atoms): 266 to 486 s each on 16 vCPUs (AMD EPYC, Intel Xeon).", "melt and quench of the film with PET-MAD, 16 runs (138 atoms): 1,612 to 2,773 s each on 4 vCPUs (AMD EPYC).", "relaxation of the sheet on the film with PET-MAD and D3, 16 runs (174 atoms): 408 to 718 s each on 4 vCPUs (AMD EPYC).", "r²SCAN+rVV10 relaxation of the stack in our DFT code, 16 runs (174 atoms): 78 to 182 s each on 16 vCPUs (AMD EPYC)."]}